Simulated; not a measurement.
{"material": "amorphous SiO₂/largely crystalline HfO₂ with an oxide layer of 75% W and 25% Y", "family": "dipole layers between amorphous silica and largely crystalline hafnia", "design": {"dopant": "Y", "codopant": "W", "share": 75}, "added_cations_1e14_per_cm2": {"W": 5.44, "Y": 1.81}, "method": "Learned potentials made this structure. NEP89 quenched the two films, and PET-MAD relaxed them, and then, with every mass set to 25 u, melted the middle of the stack at 5000 K, held it at 3200 K for 4.5 ps, cooled it to 1400 K in 9 ps and then to 100 K, and relaxed it. r²SCAN at 500 eV (PAW, Γ point, dipole correction) then relaxed it for up to 12 steps, towards 0.12 eV/Å. Atoms tagged 0 stayed where the potentials put them, and those tagged 2 moved as one body. The undoped stacks' and crystalline oxides' values were calculated beforehand in the DFT code, with the same PAW files. A threshold shift is the vacuum step of a blank, which is the same stack with a layer of HfO₂, less this stack's.", "check_against_measurements": "This method missed its check: for six elements, differences between mean shifts were 0.32 V off, where 0.25 was allowed and predicting no change gives 0.44. That supports a large change's direction, and not its size. The other quantities are unchecked. No measured shift was compared for W. Measured with Y alone, in other stacks: −0.14 V for 0.1 nm of its oxide, and −0.22 V for 0.7 nm (Zheng et al., IEEE Transactions on Electron Devices, 2022).", "limits": "There is no silicon channel, gate metal or fixed charge, and the layer was put at the interface by hand. The potentials have no explicit long-range electrostatics. PET-MAD's energies favour large dipoles more than r²SCAN's do, so it probably exaggerates differences between layers. The slab's free faces can set its gap. The melt's height is fixed by an assumed volume for each oxide, which the added thickness mostly repeats.", "note": "This is one small glass. Its step scatters from glass to glass by 0.6 to 1.2 V, depending on the layer, so only the mean of many is a prediction. A state's shares are as the DFT code divides it among the atoms, and another division would give other shares.", "zero_of_the_shifts": "The blank only adds HfO₂ to HfO₂, which should shift nothing, yet its vacuum step lies 0.26 ± 0.05 V from that of the stack with no layer, for an unknown cause. So the zero of these shifts is unsure by about that much, and those from the blank were mostly more negative than the measured ones. This layer's mean shift is negative from the blank and positive from the stack with no layer, so the calculation doesn't show which way it moves a threshold.", "threshold_shift_of_all_cells_V": {"mean": -0.235, "standard_error": 0.076, "cells": 127, "mean_from_the_stack_with_no_layer": 0.027}, "r2SCAN": {"vacuum_step_hafnia_less_silica_eV": -0.561, "slab_gap_eV": 2.656, "highest_filled_state_shares": {"Si": 0.0, "O": 0.95, "Hf": 0.05, "W": 0.0, "Y": 0.0}, "lowest_empty_state_shares": {"Si": 0.0, "O": 0.39, "Hf": 0.07, "W": 0.54, "Y": 0.0}, "threshold_shift_V": -0.967, "largest_force_left_eV_per_angstrom": 0.438, "dopants": {"W": {"effective_coordination_number": 4.63, "oxygen_bond_angstrom": 1.842, "share_of_its_oxygens_on_Si": 0.11, "share_of_its_oxygens_on_Hf": 0.64}, "Y": {"effective_coordination_number": 6.02, "oxygen_bond_angstrom": 2.283, "share_of_its_oxygens_on_Si": 0.08, "share_of_its_oxygens_on_Hf": 0.58}}, "Si_O_Si_bridges": 46, "oxygens_on_one_Si": 4, "O_O_bonds": 0}, "structure_from_the_learned_potentials": {"cell_angstrom": [10.5, 10.5, 30.0], "elements": "Si O O O O O O O O O Si O Si O O Si Si Si O O O O Si O O O O O Si O O Si O O O Si Si O O O O O O O O Si O Si O O Si Si Si O Si Si Si Si O O Si O O Si O O O Si O O Si O O O Hf Hf Hf O O Hf Hf O O O O Hf O O O Hf O O Hf O O O Hf O O Hf Hf Hf O Hf O O O O Hf O Hf O O O Hf Hf O O O O Hf O Hf O Hf O O O O Hf O O O O O O O Hf O O O O Hf Hf O W O Y O O O W O O W O O O O O O Y W O O O O W O O O W O", "tags": "10111111100010110000100100100100111111000100100010111111100011001100011121121111111122221112121212122121122122222111212221212212122211211121122211111111111111111111111111111", "positions_angstrom": [[6.638, 4.355, 11.446], [1.604, 3.578, 8.459], [8.877, 1.635, 9.55], [1.825, 0.532, 12.044], [7.772, 5.486, 11.691], [8.061, 9.625, 9.591], [7.272, 0.64, 11.542], [5.807, 4.691, 10.089], [5.518, 9.586, 10.476], [5.848, 6.997, 8.822], [1.526, 3.075, 6.926], [8.261, 9.441, 5.195], [8.404, 1.714, 11.114], [1.726, 1.472, 6.86], [9.732, 6.964, 11.88], [9.07, 5.933, 10.797], [8.939, 3.014, 5.841], [4.393, 4.19, 6.868], [9.164, 0.213, 7.318], [5.529, 4.785, 5.809], [3.652, 1.108, 10.09], [5.599, 0.946, 6.023], [9.341, 0.075, 5.7], [10.209, 9.403, 12.606], [7.541, 5.536, 7.379], [2.897, 3.779, 6.262], [2.158, 5.661, 16.371], [0.413, 10.182, 5.438], [8.28, 0.438, 8.638], [3.052, 9.001, 20.559], [4.138, 5.215, 8.101], [7.196, 8.347, 5.827], [10.034, 4.682, 10.251], [7.661, 8.603, 11.994], [0.454, 9.982, 10.113], [0.308, 0.066, 11.662], [1.511, 9.034, 9.299], [4.69, 2.53, 14.295], [1.435, 9.415, 7.678], [3.192, 10.084, 5.79], [8.231, 4.339, 5.138], [9.776, 1.323, 11.882], [5.116, 2.912, 7.564], [6.744, 0.899, 8.353], [8.483, 6.708, 9.498], [7.1, 5.345, 5.819], [7.702, 2.66, 6.864], [7.386, 6.855, 8.323], [3.006, 9.197, 9.879], [7.171, 6.848, 5.139], [1.021, 3.98, 9.944], [4.882, 5.838, 9.392], [2.596, 1.702, 11.196], [7.614, 3.077, 11.37], [4.26, 10.164, 9.618], [9.089, 8.232, 12.757], [7.085, 9.67, 10.91], [1.708, 10.411, 6.422], [7.702, 8.119, 7.356], [9.097, 1.572, 5.049], [4.181, 3.586, 13.172], [2.219, 6.904, 12.442], [4.488, 10.1, 8.019], [6.295, 1.896, 7.162], [1.336, 7.464, 9.817], [6.018, 2.4, 17.828], [5.653, 8.899, 5.845], [4.717, 10.113, 6.41], [10.487, 3.394, 6.352], [2.002, 5.044, 10.626], [2.336, 6.6, 10.816], [3.904, 6.624, 10.402], [4.772, 5.998, 24.951], [9.053, 5.997, 20.502], [5.33, 6.213, 19.564], [6.211, 9.501, 23.424], [3.153, 4.643, 17.771], [0.588, 0.444, 19.193], [0.306, 2.488, 20.984], [4.149, 0.041, 21.154], [9.891, 7.799, 20.69], [1.83, 0.922, 16.484], [6.498, 2.805, 21.078], [4.458, 4.342, 19.353], [2.33, 6.0, 24.9], [0.96, 2.5, 23.419], [10.022, 9.5, 24.95], [5.096, 0.751, 23.133], [6.696, 5.662, 14.704], [1.597, 7.48, 17.261], [8.646, 9.356, 21.078], [10.345, 7.75, 23.136], [9.861, 0.505, 20.866], [5.097, 7.749, 23.137], [5.089, 0.292, 19.243], [10.346, 4.251, 23.135], [4.943, 9.425, 17.539], [2.33, 2.5, 24.892], [5.69, 8.427, 15.854], [8.876, 4.248, 24.528], [6.213, 2.5, 23.429], [5.166, 2.522, 19.672], [10.022, 5.999, 24.95], [7.187, 9.606, 19.667], [1.017, 6.384, 21.327], [5.096, 4.248, 23.136], [2.372, 0.747, 22.937], [4.011, 3.356, 16.603], [0.961, 6.001, 23.424], [2.33, 9.503, 24.897], [3.624, 4.247, 24.525], [7.581, 2.502, 24.906], [7.624, 4.245, 22.944], [3.852, 6.379, 21.085], [7.726, 4.511, 20.872], [8.857, 5.72, 18.248], [7.624, 0.755, 22.944], [7.004, 5.21, 19.009], [7.623, 7.749, 22.943], [4.771, 9.499, 24.948], [3.624, 0.748, 24.522], [3.731, 1.881, 20.816], [6.21, 5.998, 23.426], [8.719, 4.374, 16.8], [3.625, 7.748, 24.526], [7.581, 9.503, 24.897], [5.955, 9.685, 21.34], [2.374, 4.251, 22.938], [0.597, 9.469, 21.37], [8.875, 7.749, 24.527], [10.024, 2.498, 24.948], [10.345, 0.749, 23.132], [4.123, 6.58, 14.774], [8.324, 0.829, 19.531], [4.771, 2.497, 24.951], [8.926, 3.579, 19.414], [4.813, 0.512, 16.235], [8.67, 8.611, 16.832], [7.581, 6.001, 24.899], [9.293, 0.512, 16.527], [6.342, 5.907, 21.3], [2.373, 7.749, 22.942], [0.961, 9.5, 23.423], [8.876, 0.749, 24.527], [8.713, 8.118, 18.874], [0.41, 3.291, 19.278], [0.272, 9.122, 17.057], [8.192, 2.295, 17.489], [7.154, 9.751, 17.575], [1.735, 7.729, 15.088], [3.137, 8.751, 17.379], [5.321, 2.18, 15.992], [5.667, 8.127, 19.024], [10.459, 2.428, 17.73], [5.614, 6.629, 15.744], [10.026, 6.811, 16.865], [7.038, 2.303, 15.542], [8.861, 7.919, 14.346], [4.957, 5.882, 17.285], [7.577, 6.89, 16.767], [3.063, 4.583, 13.75], [8.922, 5.774, 15.103], [2.431, 7.297, 20.572], [1.323, 2.567, 10.667], [0.408, 5.028, 18.822], [0.917, 7.78, 19.293], [2.169, 3.178, 18.868], [2.114, 6.224, 14.204], [2.933, 6.52, 18.854], [3.528, 2.662, 12.053], [0.507, 5.478, 14.181], [0.445, 0.442, 17.352], [5.527, 4.287, 12.607]]}, "structure_after_r2SCAN": {"cell_angstrom": [10.5, 10.5, 30.0], "elements": "Si O O O O O O O O O Si O Si O O Si Si Si O O O O Si O O O O O Si O O Si O O O Si Si O O O O O O O O Si O Si O O Si Si Si O Si Si Si Si O O Si O O Si O O O Si O O Si O O O Hf Hf Hf O O Hf Hf O O O O Hf O O O Hf O O Hf O O O Hf O O Hf Hf Hf O Hf O O O O Hf O Hf O O O Hf Hf O O O O Hf O Hf O Hf O O O O Hf O O O O O O O Hf O O O O Hf Hf O W O Y O O O W O O W O O O O O O Y W O O O O W O O O W O", "tags": "10111111100010110000100100100100111111000100100010111111100011001100011121121111111122221112121212122121122122222111212221212212122211211121122211111111111111111111111111111", "positions_angstrom": [[6.712, 4.329, 11.375], [1.604, 3.578, 8.459], [8.892, 1.618, 9.557], [1.888, 0.567, 12.035], [7.823, 5.478, 11.61], [8.076, 9.619, 9.579], [7.304, 0.617, 11.544], [5.917, 4.645, 9.987], [5.541, 9.572, 10.478], [5.848, 6.997, 8.822], [1.526, 3.075, 6.926], [8.261, 9.441, 5.195], [8.449, 1.68, 11.13], [1.726, 1.472, 6.86], [9.791, 6.942, 11.814], [9.113, 5.929, 10.728], [8.939, 3.014, 5.841], [4.393, 4.19, 6.868], [9.164, 0.213, 7.318], [5.529, 4.785, 5.809], [3.631, 1.059, 10.027], [5.599, 0.946, 6.023], [9.341, 0.075, 5.7], [10.319, 9.371, 12.556], [7.541, 5.536, 7.379], [2.897, 3.779, 6.262], [2.477, 5.706, 16.033], [0.413, 10.182, 5.438], [8.28, 0.438, 8.638], [3.46, 8.976, 20.102], [4.138, 5.215, 8.101], [7.196, 8.347, 5.827], [10.03, 4.66, 10.185], [7.734, 8.591, 11.968], [0.525, 9.983, 10.101], [0.388, 0.065, 11.644], [1.544, 9.006, 9.278], [4.753, 2.392, 14.013], [1.435, 9.415, 7.678], [3.192, 10.084, 5.79], [8.231, 4.339, 5.138], [9.817, 1.28, 11.89], [5.116, 2.912, 7.564], [6.744, 0.899, 8.353], [8.522, 6.732, 9.455], [7.1, 5.345, 5.819], [7.702, 2.66, 6.864], [7.386, 6.855, 8.323], [3.044, 9.122, 9.87], [7.171, 6.848, 5.139], [1.018, 3.966, 9.93], [4.937, 5.79, 9.37], [2.606, 1.712, 11.117], [7.699, 3.058, 11.4], [4.274, 10.121, 9.615], [9.186, 8.228, 12.67], [7.111, 9.652, 10.902], [1.708, 10.411, 6.422], [7.702, 8.119, 7.356], [9.097, 1.572, 5.049], [4.242, 3.55, 13.01], [2.323, 6.977, 12.307], [4.488, 10.1, 8.019], [6.295, 1.896, 7.162], [1.366, 7.419, 9.713], [6.357, 2.358, 17.47], [5.653, 8.899, 5.845], [4.717, 10.113, 6.41], [10.487, 3.394, 6.352], [1.982, 5.032, 10.613], [2.376, 6.58, 10.731], [3.952, 6.536, 10.382], [5.225, 5.884, 24.514], [9.566, 5.792, 20.054], [5.803, 6.129, 19.128], [6.664, 9.387, 22.987], [3.304, 4.607, 17.54], [0.974, 0.668, 18.674], [0.758, 2.348, 20.608], [4.568, -0.012, 20.76], [10.253, 7.67, 20.336], [2.063, 0.706, 15.744], [6.905, 2.699, 20.617], [4.754, 4.344, 18.978], [2.783, 5.886, 24.463], [1.414, 2.386, 22.982], [10.476, 9.386, 24.514], [5.549, 0.637, 22.696], [6.918, 5.631, 14.364], [1.908, 7.529, 16.946], [9.1, 9.288, 20.715], [10.798, 7.636, 22.699], [10.343, 0.4, 20.412], [5.55, 7.635, 22.7], [5.41, 0.28, 18.86], [10.799, 4.137, 22.698], [5.278, 9.411, 17.225], [2.783, 2.386, 24.455], [6.106, 8.384, 15.574], [9.33, 4.135, 24.091], [6.667, 2.386, 22.992], [5.472, 2.513, 19.292], [10.476, 5.886, 24.514], [7.644, 9.498, 19.296], [1.464, 6.284, 20.912], [5.549, 4.135, 22.7], [2.825, 0.634, 22.5], [4.315, 3.427, 16.307], [1.415, 5.887, 22.988], [2.784, 9.39, 24.46], [4.077, 4.134, 24.088], [8.034, 2.389, 24.47], [8.077, 4.132, 22.507], [4.312, 6.394, 20.626], [8.188, 4.343, 20.436], [9.315, 5.581, 17.888], [8.077, 0.641, 22.507], [7.432, 5.002, 18.596], [8.076, 7.636, 22.506], [5.224, 9.385, 24.511], [4.077, 0.634, 24.085], [4.156, 1.85, 20.541], [6.664, 5.885, 22.99], [9.115, 4.255, 16.404], [4.078, 7.634, 24.089], [8.034, 9.389, 24.46], [6.372, 9.591, 20.912], [2.827, 4.138, 22.501], [1.057, 9.348, 20.911], [9.329, 7.635, 24.09], [10.478, 2.384, 24.511], [10.798, 0.635, 22.696], [4.361, 6.681, 14.428], [8.783, 0.716, 19.115], [5.225, 2.383, 24.514], [9.462, 3.454, 18.968], [5.152, 0.491, 15.924], [8.916, 8.422, 16.441], [8.034, 5.887, 24.462], [9.637, 0.589, 15.901], [6.826, 5.786, 20.857], [2.827, 7.636, 22.505], [1.414, 9.386, 22.986], [9.33, 0.635, 24.09], [9.002, 7.919, 18.595], [0.918, 2.95, 18.804], [0.442, 9.1, 16.836], [8.527, 2.239, 17.054], [7.573, 9.708, 17.228], [1.887, 7.794, 14.833], [3.455, 8.788, 17.039], [5.558, 2.199, 15.676], [6.047, 8.064, 18.63], [10.858, 2.402, 17.105], [5.84, 6.611, 15.389], [10.374, 6.71, 16.547], [7.232, 2.412, 15.123], [9.008, 7.913, 14.258], [5.235, 5.854, 16.925], [7.911, 6.694, 16.488], [3.189, 4.574, 13.632], [9.103, 5.629, 14.768], [2.844, 7.269, 20.189], [1.286, 2.534, 10.625], [1.122, 4.71, 18.352], [1.246, 7.71, 18.936], [2.687, 2.787, 18.442], [2.271, 6.23, 14.046], [3.262, 6.517, 18.454], [3.552, 2.775, 11.811], [0.676, 5.483, 13.925], [0.719, 0.446, 16.76], [5.574, 4.297, 12.491]]}, "run_times": ["melt and quench of 2 cells with the learned potential PET-MAD, 64 runs (173 atoms): 2,105 to 6,368 s each on 4 vCPUs (AMD EPYC, Intel Xeon).", "r²SCAN relaxation, 128 runs (173 atoms): 142 to 796 s each on 16 vCPUs (AMD EPYC, Intel Xeon).", "HSE06 single point, 4 runs (173 atoms): 520 to 941 s each on 16 vCPUs (AMD EPYC, Intel Xeon)."]}